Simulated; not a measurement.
{"formula": "Sr4Y2Fe6O15", "space_group": "Fmm2", "property": "electric field gradients and quadrupole couplings", "method": {"name": "r²SCAN+U (U = 2.5 eV on Fe)", "program": "dft", "known_error": "In our tests on 74 crystals, none a known magnet or with a U, 83 quadrupole couplings lay typically 10% from the measured ones, but small ones can be far off, and in four salts with nearly degenerate d orbitals Fe's Mössbauer splittings were mostly 1.6 to 3 times too large."}, "notes": ["The gradients are for atoms at rest. Vzz is the tensor's principal value of largest size. A coupling is the size of eQVzz/h, for the isotope's tabulated quadrupole moment Q (Stone, IAEA, INDC(NDS)-0833, 2021). A site's number counts its element's sites in the structure's order.", "The gradients are those of the magnetic state, whose order, uneven filling of the orbitals or slight distortion can give a site a gradient or an asymmetry that the structure's symmetry forbids. Where it makes a site's atoms differ, the largest is given. An NQR line leaves out the hyperfine field of that order, which would split it.", "The remaining notes are on the crystal's structure and ground state.", "In our tests on oxides, the gap in r²SCAN with a U missed measured ones by 0.5 eV on average, and was about as often too wide as too narrow.", "r²SCAN+U can choose the wrong magnetic order, or give one to a crystal that really has none.", "With a U, an order of the d orbitals can distort a crystal far more than it really does."], "caution": "Some of these results are doubtful; see the notes after them.", "structure": {"cell": {"a": 7.597, "b": 7.726, "c": 23.801}, "sites": [["Sr", "8c", 0, 0.2306, 0], ["Sr", "8c", 0, 0.2329, 0.1568], ["Y", "8c", 0, 0.2493, 0.3294], ["Fe", "8d", 0.2444, 0, 0.4107], ["Fe", "8d", 0.2445, 0, 0.5773], ["Fe", "8d", 0.245, 0, 0.7482], ["O", "4a", 0, 0, 0.0814], ["O", "4a", 0, 0, 0.2661], ["O", "4a", 0, 0, 0.383], ["O", "4a", 0, 0, 0.7776], ["O", "4a", 0, 0, 0.8964], ["O", "8b", 0.25, 0.25, 0.0775], ["O", "8b", 0.25, 0.25, 0.2704], ["O", "8b", 0.25, 0.25, 0.3892], ["O", "8d", 0.2244, 0, 0.4882], ["O", "8d", 0.2279, 0, 0.671]], "relaxed_in": "r²SCAN+U (U = 2.5 eV on Fe)", "starting_structure": "a calculated one from the Materials Project"}, "values": {"sites": {"Sr1": {"Vzz_1e21_V_per_m2": 5.35, "asymmetry": 0.18, "isotope": "87Sr", "quadrupole_coupling_size_MHz": 39.5, "highest_NQR_line_MHz": 6.56}, "Sr2": {"Vzz_1e21_V_per_m2": 6.74, "asymmetry": 0.28, "isotope": "87Sr", "quadrupole_coupling_size_MHz": 49.7, "highest_NQR_line_MHz": 8.24}, "Y": {"Vzz_1e21_V_per_m2": -5.43, "asymmetry": 0.82}, "Fe1": {"Vzz_1e21_V_per_m2": -1.18, "asymmetry": 0.35}, "Fe2": {"Vzz_1e21_V_per_m2": 8.95, "asymmetry": 0.48}, "Fe3": {"Vzz_1e21_V_per_m2": 1.08, "asymmetry": 0.58}, "O1": {"Vzz_1e21_V_per_m2": 4.81, "asymmetry": 0.29, "Vzz_axis": "along a (towards a neighbouring Fe)", "isotope": "17O", "quadrupole_coupling_size_MHz": 2.97, "highest_NQR_line_MHz": 0.878}, "O2": {"Vzz_1e21_V_per_m2": 4.98, "asymmetry": 0.78, "Vzz_axis": "along a", "isotope": "17O", "quadrupole_coupling_size_MHz": 3.08, "highest_NQR_line_MHz": 0.844}, "O3": {"Vzz_1e21_V_per_m2": 5.42, "asymmetry": 0.57, "Vzz_axis": "along a", "isotope": "17O", "quadrupole_coupling_size_MHz": 3.35, "highest_NQR_line_MHz": 0.953}, "O4": {"Vzz_1e21_V_per_m2": 5.44, "asymmetry": 0.62, "Vzz_axis": "along a", "isotope": "17O", "quadrupole_coupling_size_MHz": 3.37, "highest_NQR_line_MHz": 0.949}, "O5": {"Vzz_1e21_V_per_m2": 4.69, "asymmetry": 0.89, "Vzz_axis": "along a (towards a neighbouring Fe)", "isotope": "17O", "quadrupole_coupling_size_MHz": 2.9, "highest_NQR_line_MHz": 0.782}, "O6": {"Vzz_1e21_V_per_m2": 5.65, "asymmetry": 0.01, "Vzz_axis": "at 27° to its shortest bond (to Fe)", "isotope": "17O", "quadrupole_coupling_size_MHz": 3.5, "highest_NQR_line_MHz": 1.05}, "O7": {"Vzz_1e21_V_per_m2": 5.16, "asymmetry": 0.68, "Vzz_axis": "along b", "isotope": "17O", "quadrupole_coupling_size_MHz": 3.2, "highest_NQR_line_MHz": 0.892}, "O8": {"Vzz_1e21_V_per_m2": 5.16, "asymmetry": 0.73, "Vzz_axis": "along b", "isotope": "17O", "quadrupole_coupling_size_MHz": 3.19, "highest_NQR_line_MHz": 0.883}, "O9": {"Vzz_1e21_V_per_m2": 4.5, "asymmetry": 0.12, "Vzz_axis": "towards a neighbouring Fe", "isotope": "17O", "quadrupole_coupling_size_MHz": 2.78, "highest_NQR_line_MHz": 0.833}, "O10": {"Vzz_1e21_V_per_m2": 3.24, "asymmetry": 0.08, "Vzz_axis": "towards a neighbouring Fe", "isotope": "17O", "quadrupole_coupling_size_MHz": 2.0, "highest_NQR_line_MHz": 0.6}}}, "ground_state": {"method": "r²SCAN+U", "program": "dft", "energy_above_hull_meV_per_atom": 63, "magnetic_order": "antiferromagnetic"}, "notes_on_the_results": {"notes": ["By Löwdin's projections, O3's p orbital along the axis of Vzz holds 1.65 electrons, and the two across it 1.74 each on average; O4's p orbital along the axis of Vzz holds 1.65 electrons, and the two across it 1.74 each on average; O6's p orbital along the axis of Vzz holds 1.64 electrons, and the two across it 1.73 each on average. These counts move charge from anions to cations, so they compare only between sites with like neighbours, and to about 0.03 electron. In our tests an imbalance of under 0.2 electron followed the gradient poorly.", "Where the asymmetry is near 1, Vzz's sign and axis say little.", "The remaining notes are on the crystal's structure and ground state.", "The crystal's structure is within 0.1 Å of space group Fmmm.", "The crystal's relaxation began in space group Fmmm with 27 atoms in the primitive cell, and didn't keep that symmetry.", "The lowest calculated mixture of competing phases rests on the fitted energy of Fe, with which that metal's compounds are usually off by 0.1 eV for each of its atoms, and seldom by over 0.3. Alloys and other metal-rich compounds of Fe are left out in r²SCAN+U, and one of them might lower the mixture.", "The electrons with a U may settle in several states, and this is the lowest that a search found in this cell."]}, "run_times": {"this_property": ["r²SCAN+U single point with electric field gradients (27 atoms, 120 k-points, spin-polarised): 72 s on 16 vCPUs (AMD EPYC).", "r²SCAN+U single point (27 atoms, 120 k-points, spin-polarised): 88 s on 16 vCPUs (AMD EPYC).", "Together these used 43 vCPU-minutes."]}}